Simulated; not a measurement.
{"property": "hyperfine couplings of a paramagnetic defect, as ESR and ENDOR would see them", "host": "diamond", "formula": "C", "defect": "Au on a site of C", "symbol": "Au_C", "charge": 1, "spin_S": "1", "method": "Every coupling is calculated by DFT, and not measured, in the plane-wave PAW program VASP 6.6.1 (a patched build), with the tensors as in Szász, Hornos, Marsman and Gali (Phys. Rev. B 88, 075202). Each is under its method's name: the screened hybrid HSE06; DD-PBE0, an unscreened hybrid with a share of 1/ε∞ = 0.173 of exact exchange (with ε∞ from r²SCAN in our DFT code); the meta-GGA r²SCAN; or the GGA PBEsol. With less exact exchange a trapped carrier tends to spread further. The cell has 216 sites, on r²SCAN's lattice from our DFT code, with the Γ point alone, a cutoff of 400 eV and the PAW files Au and C. The starting structure and the spin came from an earlier search over sites, shapes and spins, in r²SCAN and HSE06 in our DFT code. HSE06 relaxed it at that spin, aiming at forces under 0.05 eV/Å. Each method was then made self-consistent at that one structure and spin, from HSE06's orbitals. The contact term includes VASP's perturbative term for the core's polarisation at Au and C, which VASP finds with a GGA's potential in every method. No quadrupole coupling is given for Au, as the field gradient there depends too much on the PAW file or on spin–orbit coupling. No zero-field splitting is given, since this method can't give one for spins on heavier atoms or on separate anions. The calculation is scalar-relativistic, with no spin–orbit coupling, and so has no g shift and no orbital term. It has no vibrations either. Nuclear spins, moments and abundances are from EasySpin's table, after Stone (IAEA INDC(NDS)-0658 and 0650).", "lab_check": "For transition-metal guests' own nuclei, the method missed its check against 28 measured couplings: HSE06's median error in a coupling's size was 39%, with 8 within 30%. DD-PBE0's was 39%, r²SCAN's 51% and PBEsol's 48%. Even the 16 d³ and d⁵ ions of V to Fe, which have little orbital moment, were all too small in size in HSE06, by 30 to 57%. The 5 d⁷ and d⁸ ions of Co, Ni and Cu, whose orbital term is left out, were all too large, by 15 to 216%. For nuclei other than transition-metal guests' own, the method passed its check against 73 measured couplings of 45 centres: HSE06's median error in a coupling's size was 7%, with 65 within 30%. DD-PBE0's was 7%, r²SCAN's 10% and PBEsol's 19%. HSE06's median error in 16 measured quadrupole couplings' sizes was 8%, and 58 of 71 centres had the point group of their source's model. Signs weren't checked, and many of the measured values were read from abstracts or from others' tables. Another 8 measured centres have no finished calculation.", "known_error": "In tests in HSE06 on a few centres, the largest coupling of the atom with the most spin changed by up to 7% in a cell twice as large (5 centres, in SiC, AlN, Si₃N₄ and HfO₂), by up to 3% with a higher cutoff and finer grids (9 centres), and by under 1% when relaxed further (10). In the first two of those tests, weaker couplings changed by up to 11% and 6%. All of those were at the Γ point. For five more centres in smaller cells of InGaZnO₄, In₂O₃ and ZnO, three of them at a mean-value point, the higher cutoff and finer grids changed none by over 4%. In narrower gaps the spin reaches further, and the errors are larger: for Se⁺ in Si, in PBEsol, 512 sites on a mesh changed the nearest Si's coupling by about 20%, and a weaker one by over a factor of two. Each PAW file was tested on a few small radicals or free ions, against all-electron X2C in PySCF in the same functional, with the coupling's operator by our own code. Each isotope below has VASP's error in a for the worst test with s-like spin, and for the worst with pure p or d spin, whose a comes from polarisation alone, where there was such a test. Those errors are percentages of the all-electron HSE06 value, and a positive one lies on the side away from zero. With p or d spin, much of r²SCAN's and PBEsol's difference from HSE06 in a is this error in the core's treatment, so b and the atoms' spins compare the functionals more fairly. The field gradients weren't tested in that way. Quadrupole couplings of B, Zn, Ga, Ge and In may be somewhat off. Searching 47 defects again, with three times the random moves, found a state that was over 0.1 eV lower at 5 of their 154 stable charges (3%), all in oxides.", "definitions": "Couplings are for H = S·A·I, with the state's whole spin S, and include the sign of the isotope's magnetic moment. The isotropic part a is the contact term. The axial part b is half of the dipolar principal value of largest size, so an axial tensor has a + 2b along its axis and a − b across it. At g = 2, 28.0 MHz splits a line by 1 mT. Vzz is the electric field gradient's principal value of largest size, and η is |Vxx − Vyy|/|Vzz|. In the methods other than HSE06, b and Vzz are from the principal values whose axes lie nearest to HSE06's. An atom's spin is the net spin, in electrons, of all the space that is nearer to it than to any other atom, so a vacancy's is shared among its neighbours. The parts by angular momentum are those within its PAW sphere, which misses much of a diffuse orbital and can take in some of a neighbour's. Places are in Å from the defect's middle. They and the axes are in the Cartesian frame of the primitive cell below. A small v is a vacancy.", "notes": ["Another state, with Sz = 0, was relaxed too, and in HSE06 lies 0.05 eV above this one. That one has opposed spins, and so is a mixture of spin states, whose own energies usually lie further apart.", "Spin lies in the d shell of Au. Except in high-spin d⁵ and octahedral d³, the missing orbital term can change its couplings by up to a factor of three, or even their sign."], "structure_in_HSE06": {"in_words": "One Au lies on a 4-fold site of C, with 7 C at 1.90 to 2.52 Å.", "atoms_as_element_x_y_z_spin": ["Au 0.00 0.00 0.00 0.37", "C 1.10 -1.10 -1.09 -0.01", "C -1.05 -1.18 1.05 0.35", "C 1.18 1.05 1.05 0.35", "C -1.05 1.05 -1.18 0.35"]}, "spin_on_all_atoms_by_element": {"HSE06": {"Au": 0.37, "C": 1.63}, "DD-PBE0": {"Au": 0.38, "C": 1.62}, "r²SCAN": {"Au": 0.37, "C": 1.63}, "PBEsol": {"Au": 0.38, "C": 1.62}}, "isotopes": {"¹⁹⁷Au": {"I": "3/2", "γ/2π_MHz/T": 0.741, "Q_barn": 0.547, "natural_abundance_percent": 100.0, "tests_on_radicals": {"with pure d spin": {"all_electron_a_in_HSE06_MHz": -179, "VASP's_error_percent": {"HSE06": -9, "PBEsol": 14}}, "with s-like spin": {"all_electron_a_in_HSE06_MHz": 2786, "VASP's_error_percent": {"HSE06": 5, "r²SCAN": 8, "PBEsol": 12}}, "VASP's_error_in_b_in_HSE06_percent": 25}}, "¹³C": {"I": "1/2", "γ/2π_MHz/T": 10.708, "natural_abundance_percent": 1.07, "tests_on_radicals": {"with s-like spin": {"all_electron_a_in_HSE06_MHz": 288, "VASP's_error_percent": {"HSE06": 1, "r²SCAN": 9, "PBEsol": 5}}, "with pure p spin": {"all_electron_a_in_HSE06_MHz": 83.2, "VASP's_error_percent": {"HSE06": 5, "r²SCAN": 40, "PBEsol": 19}}, "VASP's_error_in_b_in_HSE06_percent": 3}}}, "about_the_shells": "No symmetry was imposed on the runs. The approximate point group has those of the crystal's operations that keep the nearby atoms within 0.07 Å (0.2 Å in a flexible network, if its bonds match), and the main spins and their couplings within 15%, in HSE06 or on a mesh if one was run. Spins and tensors are averaged over it, since the supercell and its k-point often have less symmetry than the defect. Where they split like nuclei by more than that, the group found is too low. A shell is the nuclei of one element that lie about as far from the defect's middle and whose principal values match within about 5% of the largest, by symmetry or by chance. Its values are their mean, and its place, neighbours and axis are those of one of them. Only the defect's own atoms, those with the most spin and the most strongly coupled are given, and none that lies nearly as close to the defect's image in the next cell. The values are for one frozen structure, whose spin can be gathered on fewer atoms than ESR finds. A real centre that hops or tunnels between like distortions shows their average, and one on another of the host's sites may differ.", "approximate_point_group": "C3v", "shells": [{"nucleus": "¹⁹⁷Au", "count": 1, "role": "the defect's own and the one with the most spin in HSE06", "place_Å": "0.00 0.00 0.00", "neighbours": "7 C at 1.90 to 2.52 Å", "spin_on_each_atom": {"HSE06": 0.374, "DD-PBE0": 0.377, "r²SCAN": 0.367, "PBEsol": 0.378}, "spin_in_its_sphere_in_HSE06": {"s": -0.008, "p": 0.314, "d": 0.189}, "isotropic_a_MHz": {"HSE06": -66.4, "DD-PBE0": -58.7, "r²SCAN": -75.2, "PBEsol": -33.7}, "core's_part_of_a_in_HSE06_MHz": -10.1, "axial_b_MHz": {"HSE06": -22.0, "DD-PBE0": -21.6, "r²SCAN": -20.6, "PBEsol": -20.2}, "principal_values_in_HSE06_MHz": [-110, -44.4, -44.4], "axis_of_b_in_HSE06": "0.58 -0.58 -0.58"}, {"nucleus": "¹³C", "count": 3, "place_Å": "-1.05 1.05 -1.18", "from_the_nearest_atom_with_the_most_spin_Å": 1.9, "neighbours": "3 C at 1.49 to 1.51 Å and 1 Au at 1.90 Å", "spin_on_each_atom": {"HSE06": 0.351, "DD-PBE0": 0.341, "r²SCAN": 0.347, "PBEsol": 0.307}, "spin_in_its_sphere_in_HSE06": {"s": 0.014, "p": 0.233}, "isotropic_a_MHz": {"HSE06": 23.8, "DD-PBE0": 20.4, "r²SCAN": 35.5, "PBEsol": 12.3}, "core's_part_of_a_in_HSE06_MHz": -26.6, "axial_b_MHz": {"HSE06": 21.4, "DD-PBE0": 20.8, "r²SCAN": 21.9, "PBEsol": 18.6}, "principal_values_in_HSE06_MHz": [66.5, 3.4, 1.46], "axis_of_b_in_HSE06": "0.56 -0.56 0.61"}, {"nucleus": "¹³C", "count": 6, "place_Å": "-2.67 0.85 -2.76", "from_the_nearest_atom_with_the_most_spin_Å": 3.94, "neighbours": "4 C at 1.52 to 1.55 Å", "spin_on_each_atom": {"HSE06": 0.034, "DD-PBE0": 0.034, "r²SCAN": 0.035, "PBEsol": 0.034}, "spin_in_its_sphere_in_HSE06": {"s": 0.005, "p": 0.021}, "isotropic_a_MHz": {"HSE06": 16.5, "DD-PBE0": 16.2, "r²SCAN": 18.2, "PBEsol": 15.4}, "core's_part_of_a_in_HSE06_MHz": -1.96, "axial_b_MHz": {"HSE06": 2.25, "DD-PBE0": 2.24, "r²SCAN": 2.33, "PBEsol": 2.19}, "principal_values_in_HSE06_MHz": [21.0, 14.3, 14.3], "axis_of_b_in_HSE06": "0.63 -0.45 0.63"}, {"nucleus": "¹³C", "count": 3, "place_Å": "-2.67 2.67 -0.94", "from_the_nearest_atom_with_the_most_spin_Å": 3.89, "neighbours": "4 C at 1.52 to 1.55 Å", "spin_on_each_atom": {"HSE06": 0.022, "DD-PBE0": 0.022, "r²SCAN": 0.022, "PBEsol": 0.021}, "spin_in_its_sphere_in_HSE06": {"s": 0.003, "p": 0.013}, "isotropic_a_MHz": {"HSE06": 10.1, "DD-PBE0": 9.71, "r²SCAN": 11.0, "PBEsol": 8.77}, "core's_part_of_a_in_HSE06_MHz": -1.27, "axial_b_MHz": {"HSE06": 1.5, "DD-PBE0": 1.48, "r²SCAN": 1.52, "PBEsol": 1.39}, "principal_values_in_HSE06_MHz": [13.1, 8.66, 8.51], "axis_of_b_in_HSE06": "-0.63 0.63 -0.46"}, {"nucleus": "¹³C", "count": 3, "place_Å": "-1.78 1.78 -0.06", "from_the_nearest_atom_with_the_most_spin_Å": 2.52, "neighbours": "4 C at 1.51 to 1.56 Å and 1 Au at 2.52 Å", "spin_on_each_atom": {"HSE06": -0.003, "DD-PBE0": -0.002, "r²SCAN": -0.005, "PBEsol": 0.002}, "spin_in_its_sphere_in_HSE06": {"s": -0.002, "p": -0.007}, "isotropic_a_MHz": {"HSE06": -7.29, "DD-PBE0": -6.6, "r²SCAN": -6.87, "PBEsol": -4.84}, "core's_part_of_a_in_HSE06_MHz": 0.64, "axial_b_MHz": {"HSE06": 0.53, "DD-PBE0": 0.53, "r²SCAN": 0.53, "PBEsol": 0.53}, "principal_values_in_HSE06_MHz": [-8.18, -7.46, -6.22], "axis_of_b_in_HSE06": "0.63 -0.63 0.46"}, {"nucleus": "¹³C", "count": 3, "place_Å": "0.94 2.64 -0.93", "from_the_nearest_atom_with_the_most_spin_Å": 2.95, "neighbours": "4 C at 1.54 to 1.57 Å", "spin_on_each_atom": {"HSE06": 0.017, "DD-PBE0": 0.017, "r²SCAN": 0.018, "PBEsol": 0.017}, "spin_in_its_sphere_in_HSE06": {"s": 0.002, "p": 0.01}, "isotropic_a_MHz": {"HSE06": 6.81, "DD-PBE0": 6.6, "r²SCAN": 7.92, "PBEsol": 5.89}, "core's_part_of_a_in_HSE06_MHz": -1.01, "axial_b_MHz": {"HSE06": -0.56, "DD-PBE0": -0.56, "r²SCAN": -0.57, "PBEsol": -0.53}, "principal_values_in_HSE06_MHz": [7.49, 7.26, 5.68], "axis_of_b_in_HSE06": "0.70 -0.14 -0.70"}, {"nucleus": "¹³C", "count": 6, "place_Å": "-1.79 -0.03 -1.88", "from_the_nearest_atom_with_the_most_spin_Å": 2.6, "neighbours": "4 C at 1.49 to 1.57 Å", "spin_on_each_atom": {"HSE06": 0.011, "DD-PBE0": 0.013, "r²SCAN": 0.008, "PBEsol": 0.019}, "spin_in_its_sphere_in_HSE06": {"s": -0.002, "p": -0.005}, "isotropic_a_MHz": {"HSE06": -5.82, "DD-PBE0": -5.09, "r²SCAN": -5.57, "PBEsol": -3.11}, "core's_part_of_a_in_HSE06_MHz": 0.38, "axial_b_MHz": {"HSE06": 0.8, "DD-PBE0": 0.84, "r²SCAN": 0.83, "PBEsol": 0.95}, "principal_values_in_HSE06_MHz": [-7.28, -5.97, -4.22]}, {"nucleus": "¹³C", "count": 1, "place_Å": "1.10 -1.10 -1.09", "from_the_nearest_atom_with_the_most_spin_Å": 1.9, "neighbours": "3 C at 1.50 Å and 1 Au at 1.90 Å", "spin_on_each_atom": {"HSE06": -0.01, "DD-PBE0": -0.003, "r²SCAN": -0.002, "PBEsol": 0.014}, "spin_in_its_sphere_in_HSE06": {"s": -0.001, "p": -0.013}, "isotropic_a_MHz": {"HSE06": -3.67, "DD-PBE0": -3.18, "r²SCAN": -3.55, "PBEsol": -2.02}, "core's_part_of_a_in_HSE06_MHz": 1.3, "axial_b_MHz": {"HSE06": -1.63, "DD-PBE0": -1.29, "r²SCAN": -1.19, "PBEsol": -0.42}, "principal_values_in_HSE06_MHz": [-6.93, -2.03, -2.03], "axis_of_b_in_HSE06": "-0.58 0.58 0.58"}], "agreement_between_methods": {"about": "Each is against HSE06. The overlap is 1 − Σ|s − s′|/Σ(|s| + |s′|) over all atoms, and is 1 where their spins are the same. The counts and the mean are over the shells above that have a principal value of 5 MHz or more in HSE06, and the mean is of the changes' sizes, in the principal value whose axis lies nearest to that of HSE06's largest.", "DD-PBE0": {"overlap_of_the_atoms'_spins": 0.98, "shells_with_the_same_sign_of_a": "8 of 8", "same_strongest_shell": true, "mean_change_in_the_largest_principal_value_percent": 7}, "r²SCAN": {"overlap_of_the_atoms'_spins": 0.98, "shells_with_the_same_sign_of_a": "8 of 8", "same_strongest_shell": true, "mean_change_in_the_largest_principal_value_percent": 10}, "PBEsol": {"overlap_of_the_atoms'_spins": 0.93, "shells_with_the_same_sign_of_a": "8 of 8", "same_strongest_shell": true, "mean_change_in_the_largest_principal_value_percent": 26}}, "host_crystal": {"space_group": "Fd-3m", "primitive_cell_Å": ["0.0000 1.7799 -1.7799", "-1.7799 -1.7799 0.0000", "0.0000 1.7799 1.7799"], "supercell_matrix": [[-3, 0, 3], [-3, 0, -3], [-3, -6, -3]], "nearest_image_Å": 10.7}, "run_times": ["a rough start in PBEsol or PBEsol+U, an HSE06 relaxation, and the couplings in HSE06 and then in the three other methods, in VASP (216 atoms): 3,006 s on 16 vCPUs (AMD EPYC).", "a rough start in PBEsol or PBEsol+U and an HSE06 relaxation of the other state, in VASP (216 atoms): 3,051 s on 16 vCPUs (AMD EPYC)."]}